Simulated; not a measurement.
{"formula": "Nb6CuGa", "space_group": "Pm-3", "property": "Bader charges", "method": {"name": "r²SCAN, with Bader's analysis of the density", "program": "our DFT code", "known_error": "In our tests on over 100 crystals, our DFT code's and VASP's mean charges of an element differed by 0.01 e in the median, and by about 0.3 e at most, in perchlorates, where our DFT code's match a calculation with all the electrons."}, "notes": ["A Bader charge is not an oxidation state: in a salt it's usually smaller, and in an alloy it also counts how the atoms share the space.", "Our own script averages the atoms' charges, and gives any maximum of the density on a bond between two like atoms of a non-metal or metalloid to those atoms.", "Electrons between the atoms, as in an electride, count as an atom's unless the density has a maximum there."], "structure": {"cell": {"a": 5.132}, "sites": [["Nb", "6f", 0.2462, 0, 0.5], ["Cu", "1a", 0, 0, 0], ["Ga", "1b", 0.5, 0.5, 0.5]], "relaxed_in": "r²SCAN", "starting_structure": "a calculated one from the Alexandria database"}, "values": {"mean_charges_e": {"Nb": 0.31, "Cu": -0.93, "Ga": -0.91}, "mean_basin_volumes_Å3": {"Nb": 17.0, "Cu": 15.9, "Ga": 17.6}}, "ground_state": {"method": "r²SCAN", "program": "our DFT code", "energy_above_hull_meV_per_atom": 71, "magnetic_order": "none"}, "run_times": {"this_property": ["Our DFT code, r²SCAN single point with Bader charges (8 atoms, 686 k-points): 19 s on 4 vCPUs (AMD EPYC)."]}}